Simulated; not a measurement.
{"material": "amorphous Si₅₅C₃₅H₁₀ at 2.130 g/cm³", "nominal_atomic_percent": {"C": 35.0, "H": 10.0, "Si": 55.0}, "how_its_cells_were_made": "Learned potentials (NEPs) cooled 6 melts of about 107 atoms (starting temperature 2900 to 3500 K) at 7.7 to 470 K/ps, at the stated density. Of several coolings of each, the amorphous one of lowest energy was annealed by the learned potential PET-MAD. The amorphous ones were 6 from the NEP fitted to PBEsol. VASP, in r²SCAN+rVV10 without spin, then relaxed each glass's atoms at 0 K. Springs hindered gas molecules from forming while it was hot. The density is an input. So fast a quench leaves far more dangling bonds than a real film has, and the composition may really crystallise or unmix.", "cell": "Number 2 of 6. One cell's values scatter about the glass's.", "atoms_in_the_cell": {"C": 38, "H": 12, "Si": 60}, "structure": {"method": "A learned potential's quench, last relaxed in r²SCAN+rVV10 by our DFT code.", "cubic_cell_side_angstrom": 11.885, "positions_angstrom": {"C": [[4.63, 7.47, 10.77], [6.22, 7.62, 8.26], [6.01, 9.15, 0.84], [2.67, 1.4, 9.74], [7.56, 7.16, 10.97], [0.16, 7.71, 1.43], [2.19, 0.14, 0.85], [1.96, 7.55, 3.92], [6.13, 6.0, 1.11], [5.15, 10.31, 6.97], [1.82, 4.37, 4.93], [0.12, 9.68, 5.56], [9.11, 6.33, 1.59], [10.08, 7.53, 6.19], [2.94, 8.54, 8.19], [3.3, 5.66, 8.5], [10.27, 8.23, 11.05], [7.19, 7.99, 5.65], [1.0, 9.69, 10.91], [4.3, 7.14, 6.08], [11.48, 5.64, 3.83], [4.79, 1.41, 11.65], [5.51, 0.72, 8.96], [9.16, 9.95, 4.34], [6.68, 10.02, 10.0], [4.94, 7.78, 3.19], [3.13, 9.76, 4.97], [0.96, 6.72, 6.58], [3.98, 10.65, 11.1], [11.29, 0.5, 5.07], [11.67, 8.9, 8.42], [1.52, 7.08, 10.53], [2.82, 6.09, 1.33], [4.73, 10.99, 2.27], [1.89, 11.38, 7.4], [0.45, 10.42, 3.0], [2.91, 8.77, 1.09], [8.25, 7.63, 2.24]], "H": [[7.5, 4.53, 3.06], [9.94, 5.54, 10.98], [9.06, 2.05, 4.66], [0.12, 4.08, 7.18], [4.54, 4.96, 3.16], [8.81, 5.77, 4.57], [8.81, 9.79, 7.1], [5.58, 4.8, 4.84], [8.96, 0.56, 6.56], [7.94, 3.86, 0.78], [7.56, 11.3, 7.77], [10.32, 2.55, 6.66]], "Si": [[11.85, 10.81, 8.41], [6.59, 10.76, 1.65], [7.02, 7.68, 0.86], [9.68, 6.45, 7.7], [9.85, 1.45, 5.77], [9.26, 6.73, 11.58], [0.61, 3.97, 3.57], [0.07, 5.46, 7.76], [4.81, 1.63, 7.4], [5.65, 3.94, 9.98], [10.94, 10.66, 4.35], [0.61, 1.61, 4.1], [7.59, 11.22, 11.31], [1.16, 6.11, 4.82], [7.69, 5.03, 1.68], [4.12, 0.32, 10.14], [7.36, 10.48, 3.87], [1.63, 0.01, 2.66], [5.99, 6.1, 11.13], [11.16, 6.12, 1.99], [0.2, 8.03, 11.5], [3.73, 2.76, 10.85], [4.09, 0.04, 0.77], [3.77, 11.28, 3.91], [6.33, 1.56, 10.51], [0.36, 11.36, 6.33], [6.76, 8.11, 3.77], [1.9, 7.56, 2.08], [4.58, 4.24, 7.91], [10.05, 6.6, 4.56], [8.82, 8.91, 5.9], [1.68, 5.43, 9.6], [1.35, 4.77, 1.4], [3.02, 7.26, 11.72], [11.78, 11.22, 10.65], [1.59, 3.57, 11.34], [4.59, 6.09, 2.2], [5.67, 8.48, 6.68], [11.26, 9.38, 1.88], [6.26, 11.01, 8.42], [5.48, 11.67, 5.58], [9.96, 8.27, 9.2], [3.69, 7.99, 4.54], [7.25, 6.53, 6.99], [2.39, 10.22, 0.07], [2.75, 6.93, 7.19], [11.71, 8.25, 6.68], [3.23, 10.06, 6.95], [4.54, 9.12, 1.91], [7.5, 8.39, 9.51], [1.39, 1.15, 11.21], [5.27, 9.34, 11.05], [5.35, 5.5, 6.12], [1.45, 8.61, 9.37], [4.41, 7.31, 8.97], [2.51, 1.24, 7.83], [1.41, 9.33, 4.33], [1.77, 2.82, 5.81], [9.97, 10.08, 11.72], [9.57, 8.51, 3.17]]}}, "density": {"method": "It's an input.", "g_per_cm3": 2.13}, "pressure": {"method": "The static pressure at that density, in r²SCAN+rVV10 by our DFT code.", "known_error": "It was within 1.5 GPa of VASP's in 19 films. It depends on the quench, and isn't a prediction of a deposited film's stress.", "gpa": -3.9}, "thermal_conductivity": {"method": "Calculated by the harmonic theory of Allen and Feldman, in r²SCAN+rVV10 without spin, by our plane-wave PAW DFT code. That relaxed the cell's atoms again at its volume, to 0.003 eV/Å, and found its force constants by perturbation theory, at 500 eV and the k-point (¼, ¼, ¼). They were interpolated to 4×4×4 wavevectors, with the long-ranged forces of the Born charges. A mode's diffusivity sums its couplings to the others by the heat flux, and we gave that sum's delta function a Gaussian's standard deviation of 1.5 meV, which is four spacings of the lower half of the modes. The modes have Bose–Einstein statistics, and the structure is frozen at every temperature. Anharmonicity, the long free paths of sound waves, any electrons' heat and a film's interfaces are left out.", "known_error": "It failed its check, and can read far too low. For 17 films of silicon nitride, silicon and carbon at room temperature, it gave a median 0.7 of the measured value, and 0.4 to 1.0 for eight in ten. It told them apart no better than one constant does. Hydrogenated silicon came out at a third of the measured value, and a bulk diamond-like carbon at under a tenth. Three carbon films read 0.8 to 1.5 at room temperature, and 0.4 to 0.9 at 100 K.", "cautions": ["Some of these results are doubtful; see the notes after them."], "at_300_k_w_per_m_k": 0.721, "along_x_y_and_z_at_300_k_w_per_m_k": [0.728, 0.503, 0.932], "by_temperature_w_per_m_k": {"100 K": 0.344, "150 K": 0.499, "200 K": 0.602, "250 K": 0.672, "300 K": 0.721, "400 K": 0.781, "500 K": 0.815, "600 K": 0.836}, "notes_on_the_results": {"cautions": ["In this cell, halving or doubling the Gaussian changes the value at 100 K by 18%."]}}, "dielectric_response": {"method": "Perturbation theory in r²SCAN+rVV10 by our DFT code, on a shifted 2×2×2 mesh, with the ions' part from the harmonic modes at Γ. One soft mode can dominate that part in a cell.", "known_error": "These weren't checked against measurements, and defect levels in a quenched cell's gap can inflate them. In 16 cells the electronic constant was a median 7% above that of a method in VASP, and the static one 11%.", "electronic_dielectric_constant": 7.83, "static_dielectric_constant": 10.4, "mean_born_charges_e": {"C": -2.69, "H": -0.49, "Si": 1.8}}, "notes_on_the_results": {"remarks": ["The cells that count have small voids, as 3% of their volume lies over 2.5 Å from any atom."]}, "run_times": ["r²SCAN+rVV10 relaxation, perturbation theory with a field and Allen–Feldman sums in our DFT code (110 atoms): 786 s on 16 vCPUs (AMD EPYC)."]}